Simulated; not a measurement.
{"formula": "NpPt2Si2", "space_group": "P4/nmm", "property": "a calculation that gave no result", "of": {"calculation": "relaxation and ground state"}, "method": {"name": "r²SCAN", "program": "dft"}, "structure": {"origin_choice": 2, "cell": {"a": 4.186, "c": 9.892}, "sites": [["Np", "2c", 0.25, 0.25, 0.2533], ["Pt", "2a", 0.75, 0.25, 0], ["Pt", "2c", 0.25, 0.25, 0.6229], ["Si", "2b", 0.75, 0.25, 0.5], ["Si", "2c", 0.25, 0.25, 0.8655]], "relaxed_in": null, "starting_structure": "a calculated one from the Materials Project"}, "notes_on_the_results": {"notes": ["The electrons settled in another state when the bands were calculated."]}, "run_times": {"relaxation_and_ground_state": ["r²SCAN single point, 4 runs (10 atoms, spin-polarised): from 23 s (64 k-points) to 63 s (486 k-points) on 4 vCPUs (AMD EPYC), summing to 3.1 min.", "r²SCAN single point, 8 runs (20 atoms, spin-polarised): from 30 s (128 k-points, light settings) to 94 s (240 k-points) on 16 vCPUs (AMD EPYC), summing to 6.3 min.", "r²SCAN relaxation, 4 runs (spin-polarised): from 55 s (10 atoms, 256 k-points, 6 steps) to 7.0 min (20 atoms, 240 k-points, 8 steps) on 16 vCPUs (AMD EPYC), summing to 19 min.", "r²SCAN single point with band energies, 4 runs (20 atoms, 240 k-points, bands at 150 k-points, spin-polarised): 2.1 to 2.8 min each on 16 vCPUs (AMD EPYC), summing to 9.5 min.", "r²SCAN single point with band energies (20 atoms, 240 k-points, bands at 150 k-points, spin-polarised): 6.7 min on 32 vCPUs (AMD EPYC).", "Together these used 13 vCPU-hours."]}}